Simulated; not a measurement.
{"formula": "Ba6Sb3O2", "space_group": "I4/mmm", "property": "Bader charges", "method": {"name": "r²SCAN+rVV10, with Bader's analysis of the density", "program": "our DFT code", "known_error": "In our tests on over 100 crystals, our DFT code's and VASP's mean charges of an element differed by 0.01 e in the median, and by about 0.3 e at most, in perchlorates, where our DFT code's match a calculation with all the electrons."}, "notes": ["A Bader charge is not an oxidation state: in a salt it's usually smaller, and in an alloy it also counts how the atoms share the space.", "Our own script averages the atoms' charges, and gives any maximum of the density on a bond between two like atoms of a non-metal or metalloid to those atoms.", "Electrons between the atoms, as in an electride, count as an atom's unless the density has a maximum there.", "The values leave out spin–orbit coupling."], "values": {"mean_charges_e": {"Ba": 1.34, "Sb": -1.7, "O": -1.47}, "mean_basin_volumes_Å3": {"Ba": 29.2, "Sb": 58.7, "O": 18.6}}, "structure": {"cell": {"a": 5.273, "c": 27.961}, "sites": [["Ba", "4e", 0, 0, 0.3044], ["Ba", "8g", 0, 0.5, 0.0852], ["Sb", "2a", 0, 0, 0], ["Sb", "4e", 0, 0, 0.1744], ["O", "4e", 0, 0, 0.3947]], "relaxed_in": "r²SCAN+rVV10", "starting_structure": "a calculated one from the Alexandria database"}, "ground_state": {"method": "r²SCAN+rVV10", "program": "our DFT code", "energy_above_hull_meV_per_atom": 56, "magnetic_order": "none"}, "run_times": {"this_property": ["Our DFT code, r²SCAN+rVV10 single point with Bader charges (11 atoms, 256 k-points): 15 s on 16 vCPUs (AMD EPYC)."]}}